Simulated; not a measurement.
{"material": "amorphous Co₇₂Hf₁₅Al₇Cr₆", "nominal_atomic_percent": {"Al": 7.0, "Co": 72.0, "Cr": 6.0, "Hf": 15.0}, "how_its_cells_were_made": "The learned potential PET-OMat-S 1.0 cooled 4 melts of about 100 atoms (starting temperature 2000 to 2200 K) at 22 to 25 K/ps, with its pressure corrected to DFT's, to 45% of their starting temperature, and then to 300 K in a few ps. VASP, in r²SCAN at one k-point, with collinear spin from a ferromagnetic start, then relaxed each glass's atoms and volume at 0 K. So fast a quench leaves more disorder than a real glass has, and the composition may really crystallise or unmix.", "cell": "Number 3 of 3. One cell's values scatter about the glass's.", "atoms_in_the_cell": {"Al": 7, "Co": 73, "Cr": 6, "Hf": 15}, "structure": {"method": "A learned potential's quench, relaxed in r²SCAN by VASP.", "cubic_cell_side_angstrom": 10.865, "positions_angstrom": {"Al": [[2.9, 1.15, 2.91], [2.87, 4.76, 6.25], [6.22, 7.88, 10.35], [8.73, 4.91, 1.49], [4.02, 9.27, 3.0], [3.84, 10.1, 9.55], [0.23, 1.98, 2.92]], "Co": [[6.22, 10.36, 10.19], [9.29, 6.13, 3.63], [8.39, 6.1, 10.16], [6.93, 5.49, 3.28], [3.44, 5.49, 8.53], [4.97, 0.09, 1.27], [5.22, 8.85, 5.37], [5.53, 7.33, 2.0], [7.66, 10.06, 4.48], [7.03, 7.76, 4.08], [1.58, 6.41, 9.71], [10.1, 1.56, 9.98], [9.91, 9.03, 1.45], [4.2, 6.81, 6.54], [6.5, 5.65, 0.63], [0.09, 0.22, 1.03], [8.16, 3.51, 10.18], [2.29, 3.47, 2.07], [8.06, 1.04, 9.04], [1.31, 9.64, 6.1], [5.68, 6.22, 8.66], [2.72, 8.1, 4.8], [5.62, 8.44, 7.86], [5.17, 4.83, 5.0], [6.93, 2.78, 8.18], [7.88, 1.53, 4.67], [2.55, 4.23, 10.4], [3.3, 3.16, 8.16], [3.6, 7.77, 9.01], [9.98, 10.42, 5.17], [0.08, 7.75, 5.06], [10.34, 6.7, 0.88], [6.29, 3.16, 3.75], [6.28, 2.36, 6.07], [1.3, 2.8, 6.6], [8.43, 0.53, 6.75], [1.41, 0.3, 9.96], [8.56, 8.58, 10.47], [10.74, 0.61, 7.58], [7.76, 9.69, 8.6], [8.88, 3.31, 3.34], [2.99, 7.29, 2.29], [2.59, 10.52, 1.08], [7.82, 7.35, 8.22], [1.23, 2.47, 9.08], [9.27, 2.39, 1.15], [6.84, 3.51, 1.49], [4.35, 8.8, 0.67], [5.26, 4.3, 7.25], [0.09, 4.56, 2.53], [10.24, 10.03, 9.78], [4.99, 1.58, 8.76], [8.49, 0.14, 0.33], [10.38, 7.45, 9.46], [1.37, 0.95, 5.08], [4.74, 6.9, 4.14], [0.53, 7.16, 2.86], [1.73, 3.23, 4.3], [9.26, 8.57, 3.65], [6.47, 1.72, 10.8], [3.37, 10.56, 5.08], [8.82, 6.89, 5.85], [0.92, 2.39, 0.6], [1.76, 5.68, 1.22], [6.48, 6.59, 6.22], [4.91, 2.3, 2.03], [9.9, 5.88, 7.75], [1.44, 9.26, 8.61], [3.46, 9.09, 7.04], [7.25, 1.32, 2.18], [7.46, 8.89, 6.35], [1.16, 4.62, 8.09], [7.66, 4.98, 8.18]], "Cr": [[7.02, 9.51, 1.88], [2.29, 5.7, 3.95], [10.1, 2.14, 5.35], [8.02, 7.36, 1.73], [9.26, 0.21, 2.86], [3.97, 6.37, 0.06]], "Hf": [[5.59, 0.46, 3.91], [7.85, 4.35, 5.62], [0.0, 4.91, 5.37], [3.41, 1.82, 10.79], [1.56, 8.46, 0.31], [10.67, 4.49, 10.35], [1.58, 7.1, 7.13], [9.66, 3.06, 7.83], [2.55, 0.7, 7.54], [9.93, 8.91, 7.33], [4.47, 4.82, 2.31], [1.02, 9.78, 3.28], [3.91, 2.47, 5.27], [5.72, 0.01, 7.07], [5.32, 4.04, 9.98]]}}, "density": {"method": "The volume that VASP's r²SCAN gave after the learned potential's quench.", "known_error": "Against 31 measured amorphous metals it was 3% high on average, and its root-mean-square error in a change was 9%.", "g_per_cm3": 9.68}}